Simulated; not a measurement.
{"title": "As₂(g) → As₂*, on InP(001)-2×4 with mixed dimers", "sort": "adsorption of a growth species", "process": "epitaxy on InP from the vapour, or its doping, pretreatment or contamination", "equation": "As₂(g) → As₂*", "surface": "InP(001)-2×4 with mixed dimers: one In–P dimer on a whole layer of paired In atoms. It is clean. In the equation, * marks a group on the surface.", "molecules": ["diarsenic"], "series": [{"series": "adsorption of a growth species, as the reaction changes (crystal: InP; face: (001)-2×4 with mixed dimers; cover: none)", "what_changes": "the reaction", "here": "As₂(g) → As₂*"}, {"series": "adsorption of a growth species, as the crystal changes (reaction: As₂(g) → As₂*; face: (001)-2×4 with mixed dimers; cover: none)", "what_changes": "the crystal", "here": "InP"}, {"series": "adsorption of a growth species, as the face changes (reaction: As₂(g) → As₂*; crystal: InP; cover: none)", "what_changes": "the face", "here": "(001)-2×4 with mixed dimers"}], "method": {"slab": "The slab has 7 atomic layers, and was built at the bulk's r²SCAN+rVV10 lattice constants. Its lowest two layers are held, as is the underside's ending of H on three dangling bonds in four. The top's reconstruction and cover were chosen, and weren't tested against others. For this record DFT relaxed all but the 56 held atoms of the slab's 124 (In₅₀P₅₀H₂₄), in a periodic cell of 16.65 by 16.65 Å at 90° (2.77 nm²) that is 22.5 Å high.", "dft": "Plane-wave PAW DFT in our DFT code, with a cutoff of 510 eV (around which the plane waves fade out), the single k-point (0.25, 0.25), Gaussian smearing of 0.02 eV and a dipole correction. Each gas is one molecule in a box, at the same cutoff. Structures were converged on r²SCAN+rVV10's own forces, to 0.03 eV/Å unless a doubt says otherwise, by our optimiser, in which a learned potential only chooses the next point. Each energy is then a single point with a search for lower electronic states, magnetic ones included. The values in HSE06-D3(BJ), rev-vdW-DF2, RPBE and ωB97M-V are such single points on r²SCAN+rVV10's structures, and not those methods' own minima or saddles. RPBE has no dispersion term, so can put a state that dispersion binds, as it does a large adsorbed molecule, far too high.", "search": "Where a state's sites or forms were searched, that was done with the potential PET-MAD (PET-MAD-S 1.6, learned from r²SCAN without spin), with D3(BJ) added. DFT relaxed the lowest few, and its lowest is given, passing over any that were seen to have split or swapped atoms. A lower form may exist."}, "known_errors": ["This sort of step hasn't been checked against measurements. Where 17 of our saddles' energies from the gas were set against experiments, mostly for small molecules on silicon and metals, r²SCAN+rVV10 was off by 0.38 eV on average (70% of their mean size), and too low in 16. On the same structures the error was 0.30 eV (55%) in rev-vdW-DF2, 0.28 eV (51%) in RPBE.", "On our structures, mostly of non-metals, VASP's single points repeated 133 of r²SCAN+rVV10's barriers to 0.008 eV on average (1% of their mean size), and 159 reaction energies to 0.012 eV (1%). A finer k-mesh moved such values by under 0.01 eV on average (under 1%), and by 0.17 eV at most.", "Energies are electronic ones, extrapolated to no smearing, with no zero-point, thermal or entropy terms and no spin–orbit coupling. They hold for this slab and coverage, and the slab's size wasn't varied for this case."], "doubts": ["Some of these results are doubtful; see the notes after them."], "values": [{"quantity": "adsorption energy", "definition": "The energy with the molecule in the lowest place that was found, less that of the surface and the molecule apart, so it's negative where it binds. No path from the gas was calculated.", "eV": {"r²SCAN+rVV10": -3.01, "HSE06-D3(BJ)": -3.38, "rev-vdW-DF2": -2.54, "RPBE": -1.96}, "agreement": "The slab's 3 methods with dispersion agree on the sign, and span 0.84 eV, or 28% of r²SCAN+rVV10's value. RPBE, without dispersion, has the same sign as r²SCAN+rVV10."}], "states": {"about": "All of these are r²SCAN+rVV10's, unless a key names another method. An atom's number is its place in the cell, and a bonded neighbour is any atom within about 1.3 times the sum of the covalent radii, which at a saddle can be a mere contact. A slab's gap and edges are those of the whole thin slab at its k-points, surface states and underside included, so they aren't the material's own. Those points omit Γ, so they can overstate even the slab's gap, and serve only to compare states. Where a molecule has no bound empty level, its LUMO is a state of its box. The dipole is the whole cell's, and is positive where its positive end is on top.", "each": [{"state": "the surface", "formula": "In₅₀P₅₀H₂₄", "forms_relaxed_by_dft": 1, "gap_eV": {"r²SCAN+rVV10": 1.37, "HSE06-D3(BJ)": 1.69}, "band_edges_from_the_vacuum_eV": {"r²SCAN+rVV10": {"highest_filled": -4.67, "lowest_empty": -3.29}, "HSE06-D3(BJ)": {"highest_filled": -4.76, "lowest_empty": -3.07}}, "dipole_e_Å": 0.26}, {"state": "As₂ in the gas", "formula": "As₂", "bonded_neighbours_Å": {"As1": "As2 2.09", "As2": "As1 2.09"}, "bader_charges_e": {"As1": 0.0, "As2": 0.0}, "homo_lumo_gap_eV": {"r²SCAN+rVV10": 3.47, "HSE06-D3(BJ)": 4.04}}, {"state": "As₂ on the surface", "formula": "In₅₀As₂P₅₀H₂₄", "forms_relaxed_by_dft": 5, "bonded_neighbours_Å": {"As125": "As126 2.49, In12 2.57, In11 2.71", "As126": "As125 2.49, In16 2.57, In15 2.75"}, "bader_charges_e": {"As125": -0.41, "As126": -0.42}, "gap_eV": {"r²SCAN+rVV10": 1.18, "HSE06-D3(BJ)": 1.46}, "band_edges_from_the_vacuum_eV": {"r²SCAN+rVV10": {"highest_filled": -4.65, "lowest_empty": -3.47}, "HSE06-D3(BJ)": {"highest_filled": -4.72, "lowest_empty": -3.26}}, "dipole_e_Å": -0.1, "positions_Å": "In11 10.46 6.41 14.40; In12 14.04 6.34 14.05; In15 10.29 10.20 14.37; In16 13.96 10.32 14.06; As125 12.54 7.09 16.00; As126 12.42 9.57 15.98"}]}, "notes_on_the_results": {"doubts": ["With the molecule on it, the slab's own In11–In12 and In15–In16 parted, so the adsorption energy includes that opening."]}, "run_times": ["relaxations with the learned potential PET-MAD and D3(BJ) (126 atoms): 264 s on 8 vCPUs (Intel Xeon).", "r²SCAN+rVV10 relaxation in our DFT code, with the learned potential PET-MAD choosing the steps, 6 runs (124 to 126 atoms): 72 to 803 s each on 16 vCPUs (AMD EPYC, Intel Xeon).", "r²SCAN+rVV10 single point in our DFT code, with a search for lower electronic states, 6 runs (124 to 126 atoms): 126 to 652 s each on 16 vCPUs (AMD EPYC, Intel Xeon).", "rev-vdW-DF2 single point in our DFT code, with a search for lower electronic states, 2 runs (124 to 126 atoms): 103 to 439 s each on 16 vCPUs (AMD EPYC, Intel Xeon).", "RPBE single point in our DFT code, with a search for lower electronic states, 2 runs (124 to 126 atoms): 222 to 379 s each on 16 vCPUs (AMD EPYC 9755, Intel Xeon).", "HSE06-D3(BJ) single point in our DFT code, with a search for lower electronic states, 2 runs (124 to 126 atoms): 920 to 2,621 s each on 16 vCPUs (AMD EPYC, Intel Xeon).", "a run of our DFT code that needed more memory (124 atoms): 818 s on 16 vCPUs (AMD EPYC).", "ωB97M-V single point in our DFT code, with a search for lower electronic states (124 atoms): 81 s on one H100.", "r²SCAN+rVV10 relaxation of a molecule in our DFT code, with the learned potential PET-MAD choosing the steps (2 atoms): 14 s on 8 vCPUs (AMD EPYC).", "r²SCAN+rVV10 single point of a molecule in our DFT code, with a search for lower electronic states (2 atoms): 20 s on 8 vCPUs (AMD EPYC).", "rev-vdW-DF2 single point of a molecule in our DFT code, with a search for lower electronic states (2 atoms): 10 s on 8 vCPUs (AMD EPYC).", "RPBE single point of a molecule in our DFT code, with a search for lower electronic states (2 atoms): 8 s on 8 vCPUs (AMD EPYC).", "HSE06-D3(BJ) single point of a molecule in our DFT code, with a search for lower electronic states (2 atoms): 11 s on 8 vCPUs (AMD EPYC).", "ωB97M-V single point of a molecule in our DFT code, with a search for lower electronic states (2 atoms): 32 s on 8 vCPUs (AMD EPYC)."]}